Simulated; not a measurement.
{"material": "amorphous Hf₅₅Ta₄₅ oxide", "nominal_atomic_percent": {"Hf": 17.05, "O": 68.99, "Ta": 13.95}, "how_its_cells_were_made": "The learned potential PET-MAD-S 1.6 cooled 6 melts of about 100 atoms (starting temperature 4400 to 4500 K) at 98 to 99 K/ps, with its pressure corrected to DFT's, to 45% of their starting temperature, and then to 300 K in a few ps. VASP, in r²SCAN+rVV10 without spin, then relaxed each glass's atoms and volume at 0 K. Springs kept the hot anions from pairing. So fast a quench leaves more disorder than a real glass has, and the composition may really crystallise or unmix.", "cells": 6, "density": {"method": "The volume that VASP's r²SCAN+rVV10 gave after the learned potential's quench.", "known_error": "It was 4% from the measured density (root mean square) in 45 oxide glasses and dense films.", "g_per_cm3": 8.65}, "thermal_conductivity": {"method": "Calculated by the harmonic theory of Allen and Feldman, in r²SCAN+rVV10 without spin, by our plane-wave PAW DFT code. That relaxed each cell's atoms again at its volume, to 0.003 eV/Å, and found its force constants by perturbation theory, at 500 eV and Γ. They were interpolated to 4×4×4 wavevectors, with the long-ranged forces of the Born charges. A mode's diffusivity sums its couplings to the others by the heat flux, and we gave that sum's delta function a Gaussian's standard deviation of 1.1 meV, which is four spacings of the lower half of the modes. The modes have Bose–Einstein statistics, and the structure is frozen at every temperature. Anharmonicity, the long free paths of sound waves, any electrons' heat and a film's interfaces are left out.", "known_error": "It usually reads low, and it failed its check on films. For about 55 bulk oxide glasses at room temperature, it gave a median 0.8 of the measured value, and 0.65 to 1.1 for eight in ten. About a quarter of those were measured as diffusivities, which we multiplied by our own heat capacities. For 19 oxide and nitride films the median was 0.8 too, but that range was 0.5 to 1.6, and it predicted the changes between one laboratory's films no better than assuming none. In–Zn and In–Ga–Zn oxides read 0.45 to 0.75, and no oxide of Hf or Zr could be checked. Other temperatures are nearly unchecked, and the cold values can be much lower still, as Si₃N₄'s was at 100 K.", "numerical_tests": "In tests on three to fourteen oxide cells each, other k-points, a higher cutoff or HSE06 moved the value at 300 K by under 2%. Twice the atoms moved Al₂O₃'s by 2%, and SiO₂'s by −1 ± 8%. VASP's force constants, with our own sum, agreed within 3% in two cells.", "cautions": ["Some of these results are doubtful; see the notes after them."], "at_300_k_w_per_m_k": 0.758, "its_standard_error_over_the_cells": 0.01, "by_cell_at_300_k_w_per_m_k": {"1": 0.754, "2": 0.733, "3": 0.791, "4": 0.746, "5": 0.804, "6": 0.721}, "thermal_diffusivity_at_300_k_mm2_per_s": 0.315, "by_temperature_w_per_m_k": {"100 K": 0.38, "150 K": 0.517, "200 K": 0.622, "250 K": 0.7, "300 K": 0.758, "400 K": 0.834, "500 K": 0.877, "600 K": 0.904}, "notes_on_the_results": {"cautions": ["In cell 2, some interpolated modes away from Γ are imaginary, and are left out."]}}, "minimum_thermal_conductivity": {"method": "Cahill and Pohl's formula, for comparison, with the speeds of sound from Voigt's averages of VASP's r²SCAN+rVV10 elastic constants. For those a learned potential proposed how the ions follow a strain.", "known_error": "For about 75 oxides and nitrides, the value at 300 K was a median 1.0 times the measured one, and 0.7 to 1.6 for eight in ten. Such cells' Young's moduli average about a fifth under the measured ones, so the speeds are probably a tenth low.", "longitudinal_and_transverse_speeds_km_per_s": [4.36, 2.29], "at_300_k_w_per_m_k": 0.83, "at_high_temperature_w_per_m_k": 0.91}, "thermodynamics": {"method": "Our harmonic sums over the same r²SCAN+rVV10 modes of our DFT code, at constant volume.", "known_error": "They weren't checked against measurements. They leave out anharmonicity, expansion, the glass transition and the configurational entropy.", "heat_capacity_j_per_g_k": {"100 K": 0.12, "150 K": 0.176, "200 K": 0.22, "250 K": 0.254, "300 K": 0.279, "400 K": 0.312, "500 K": 0.331, "600 K": 0.342}, "vibrational_entropy_at_300_k_j_per_k_and_mole_of_atoms": 20.3, "zero_point_energy_mev_per_atom": 69.9}, "vibrations": {"method": "Our sums over the same harmonic r²SCAN+rVV10 modes and Allen–Feldman diffusivities of our DFT code, with the cells pooled. A participation ratio is 1 where all atoms share a mode's energy equally.", "known_error": "They weren't checked against measurements. In four cells of various glasses, VASP's wavenumbers agreed within about 5 cm⁻¹ (root mean square). So small a cell describes the lowest band poorly, and overstates a localised mode's participation ratio.", "columns": ["per cent of the modes", "their mean diffusivity in mm²/s", "per cent of the conductivity at 300 K", "their mean participation ratio at Γ", "per cent of the infrared intensity at Γ, by the Born charges of every cell"], "by_wavenumber_per_cm": {"0 to 50": [2.3, 0.703, 6.7, 0.21, 0.1], "50 to 100": [8.5, 0.444, 15.9, 0.25, 0.7], "100 to 150": [9.7, 0.365, 14.6, 0.29, 1.6], "150 to 200": [9.0, 0.304, 11.1, 0.34, 2.8], "200 to 250": [8.2, 0.241, 7.6, 0.37, 4.8], "250 to 300": [6.8, 0.267, 6.7, 0.34, 9.0], "300 to 350": [6.8, 0.279, 6.6, 0.34, 11.3], "350 to 400": [6.5, 0.271, 5.8, 0.33, 10.3], "400 to 450": [6.4, 0.262, 5.1, 0.31, 8.0], "450 to 500": [6.2, 0.258, 4.5, 0.27, 10.0], "500 to 550": [5.4, 0.261, 3.6, 0.25, 8.8], "550 to 600": [4.9, 0.256, 2.9, 0.24, 6.8], "600 to 650": [4.2, 0.286, 2.5, 0.24, 6.9], "650 to 700": [4.1, 0.29, 2.2, 0.23, 6.1], "700 to 750": [2.7, 0.309, 1.4, 0.23, 4.5], "750 to 800": [2.4, 0.346, 1.3, 0.23, 2.8], "800 to 850": [2.1, 0.241, 0.7, 0.17, 1.8], "850 to 900": [1.8, 0.183, 0.4, 0.1, 2.0], "900 to 950": [1.4, 0.11, 0.2, 0.08, 1.3], "950 to 1000": [0.6, 0.047, 0.0, 0.04, 0.5]}}, "dielectric_response": {"method": "Perturbation theory in r²SCAN+rVV10 by our DFT code, on a shifted 2×2×2 mesh, with the ions' part from the harmonic modes at Γ. One soft mode can dominate that part in a cell, so these are medians over every cell.", "known_error": "These weren't themselves checked against measurements. In 356 oxide cells both constants were a median 2% above those of a method in VASP, whose static constant erred by about 25% against measured oxides. That one was 1.6 to 1.8 times too high for five of nine films with much La or Zr, and only 0.4 to 0.6 of the four highest measured constants, those of Nb₂O₅, SrTa₂O₆, LaLuO₃ and a bismuth borate.", "electronic_dielectric_constant": 4.32, "static_dielectric_constant": 19.7, "mean_born_charges_e": {"Hf": 5.17, "O": -2.47, "Ta": 5.92}}, "run_times": ["r²SCAN+rVV10 relaxation, perturbation theory with a field and Allen–Feldman sums in our DFT code, 6 runs (100 atoms): 619 to 851 s each on 16 vCPUs (AMD EPYC)."]}